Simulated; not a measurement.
{"formula": "ScMg3Ag2", "space_group": "P6_3/mmc", "property": "plasma frequency and Fermi velocity", "method": {"name": "r²SCAN", "program": "The DFT code and BoltzTraP2 26.3.1", "known_error": "In our tests on 28 metals, its plasma frequencies missed the measured ones by 13% in the median and were mostly too high, most of all in the magnets Fe and FeSn, at 1.7 and 2.6 times the measured."}, "notes": ["BoltzTraP2 interpolated the bands from 1176 irreducible k-points. The sums over the Fermi surface are at 300 K, without spin–orbit coupling. The plasma frequency is Drude's, unscreened. All electrons are taken to have one mean free path λ, which isn't calculated. Correlations that make electrons heavier are left out."], "structure": {"cell": {"a": 4.723, "c": 12.467}, "sites": [["Sc", "2b", 0, 0, 0.25], ["Mg", "2a", 0, 0, 0], ["Mg", "4f", "1/3", "2/3", 0.1027], ["Ag", "4f", "1/3", "2/3", 0.6339]], "relaxed_in": "r²SCAN", "starting_structure": "a calculated one from the Alexandria database"}, "values": {"plasma_frequency_eV": 4.28, "rms_fermi_velocity_1e5_m_per_s": 4.59, "resistivity_times_mean_free_path_1e-16_ohm_m2": 13.3, "lowest_plasma_frequency_eV": 4.05, "highest_plasma_frequency_eV": 4.4, "resistivity_times_mean_free_path_along_best_axis_1e-16_ohm_m2": 12.4, "resistivity_times_mean_free_path_along_worst_axis_1e-16_ohm_m2": 15.3}, "ground_state": {"method": "r²SCAN", "program": "dft", "energy_above_hull_meV_per_atom": 34, "magnetic_order": "none"}, "notes_on_the_results": {"notes": ["The plasma frequency is 4.40 eV in the ab plane and 4.05 along c, with a root mean square of 4.28. On their own k-mesh, these sums have 0.67 states per eV and atom at the Fermi level.", "The resistivity times λ is 12.4 × 10⁻¹⁶ Ω m² in the ab plane and 15.3 along c, with a harmonic mean of 13.3."]}, "run_times": {"this_property": ["r²SCAN single point with band energies (12 atoms, 324 k-points, bands at 42 k-points): 38 s on 4 vCPUs (Intel Xeon).", "r²SCAN single point with band energies, 8 runs (12 atoms, 324 k-points): from 11 s (bands at 320 k-points) to 65 s (bands at 1,176 k-points) on 16 vCPUs, summing to 3.6 min.", "BoltzTraP2, band interpolation and Boltzmann transport, 5 runs (12 atoms, 9 bands): from 7 s (42 irreducible k-points) to 21 s (1,176 irreducible k-points) on 4 vCPUs (AMD EPYC), summing to 58 s.", "Together these used 64 vCPU-minutes."]}}